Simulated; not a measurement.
{"material": "amorphous Ge₂₄Se₄₀Te₃₆", "family": "selector and phase-change alloys", "design": {"base": "Ge", "second": "Te", "second_percent": 36, "third": "Se", "third_percent": 40, "fourth": null, "fourth_percent": 0}, "nominal_atomic_percent": {"Ge": 24.0, "Se": 40.0, "Te": 36.0}, "method": "One cell of this glass, which learned potentials quenched from the melt and DFT then relaxed. One cell's values scatter about the glass's. The melts were cooled under a load, which was chosen to bring six trial glasses near their measured densities. So fast a quench leaves more disorder than a real glass has, and the composition may really crystallise or unmix. VASP then calculated the cells in r²SCAN+rVV10 at one k-point, without spin. A cell counts as relaxed if no force is over 0.15 eV/Å. A learned potential proposes how the ions follow a strain or a field, and directions in which it slides are pinned. That can leave one cell's modulus a fifth too high. The moduli are Voigt's averages, an upper bound. Neighbours are counted within 0.4 Å of the sum of their covalent radii but not across four-membered rings, and their means are over the atoms. The mean bond length averages each kind of bond's median. The formation energy is from the elements' crystals and molecules, whose runs had their own cutoff and k-meshes, with no correction. The electrons' responses are plain r²SCAN's. The spectrum is of independent electrons on a finer mesh, with the empty bands raised by HSE06's shift. Tauc's line is fitted where α is 100,000 to 400,000 per cm. The index is at 1550 nm, from that spectrum alone. The index leaves out the defects' absorption, below the Tauc gap or under 0.25 eV in r²SCAN. A nearly gapless cell's index can be a fifth from the others'.", "check_against_measurements": {"summary": "Against measurements on chalcogenide films and glasses, this method's mean error, and its root-mean-square error in a change, were: density 3% low and 4% (32 cases, and 1 with no value); Young's modulus 14% low and 20% (32 cases); index 7% high and 11% (18 cases); dielectric constant κ 4% high and 24% (8 cases, and 2 with no value); Tauc gap 22% low and 29% (27 cases). Over amorphous materials of all sorts, they were 1% high and 2% for 50 bond lengths, and 1% high and 13% for 53 coordination numbers. Between like materials the Tauc gap did no better than predicting no change. There were too few cases to judge dielectric constant κ. No formation energy or thermal conductivity was compared.", "properties": {"density": {"bar": "met", "least_change_taken_as_resolved": "10%"}, "Young's modulus": {"bar": "missed, with an error in a change of 20%, against a bar of 13% and 44% for predicting no change", "least_change_taken_as_resolved": "22%"}, "refractive index": {"bar": "missed, with an error in a change of 11%, against a bar of 3.5% and 22% for predicting no change", "least_change_taken_as_resolved": "13%"}, "mean bond length": {"bar": "missed, with an error in a change of 2.7% among films, against a bar of 2% and 22% for predicting no change", "least_change_taken_as_resolved": "4%"}, "mean coordination number": {"bar": "missed, with an error in a change of 13% (15% among films), against a bar of 10% and 69% for predicting no change", "least_change_taken_as_resolved": "17%"}}, "failed": {"Tauc gap, between like materials": "an error in a change of 29%, against a bar of 9% and 24% for predicting no change"}}, "atoms_in_the_cell": {"Ge": 24, "Se": 40, "Te": 36}, "density_g_per_cm3": 4.788, "youngs_modulus_gpa": 16.653, "mean_coordination": 2.52, "mean_bond_length_angstrom": 2.52, "formation_energy_ev_per_atom": -0.075, "static_dielectric_constant": 14.894, "refractive_index": 3.111, "tauc_gap_ev": 0.984, "bulk_modulus_gpa": 12.873, "shear_modulus_gpa": 6.483, "electronic_dielectric_constant": 8.945, "hse06_gap_between_levels_at_gamma_ev": 1.165, "failures": [], "structure_from_the_learned_potential": {"cubic_cell_side_angstrom": 14.784, "positions_angstrom": {"Ge": [[6.844, 12.24, 13.035], [13.013, 3.501, 10.143], [4.141, 5.813, 7.435], [9.511, 4.187, 5.715], [1.223, 13.245, 6.86], [14.29, 5.747, 3.551], [13.112, 9.195, 2.881], [14.059, 12.573, 3.564], [9.249, 13.754, 0.553], [9.613, 10.396, 14.404], [2.087, 5.124, 1.671], [0.797, 2.403, 12.29], [11.674, 7.215, 5.766], [4.18, 1.03, 12.064], [4.758, 9.975, 14.731], [4.7, 6.564, 1.586], [14.674, 8.324, 11.488], [2.335, 7.969, 8.76], [6.098, 8.743, 6.804], [2.635, 0.441, 14.579], [13.085, 3.661, 6.364], [2.233, 9.299, 13.16], [9.881, 4.682, 11.196], [12.305, 9.055, 14.073]], "Se": [[3.552, 5.448, 14.601], [12.48, 7.734, 12.128], [6.129, 8.404, 1.108], [2.503, 9.935, 0.625], [10.97, 2.824, 6.95], [11.553, 14.329, 0.077], [0.507, 10.546, 12.106], [10.276, 8.219, 0.21], [11.841, 7.147, 3.3], [1.167, 11.091, 3.789], [13.463, 6.0, 6.695], [3.933, 3.526, 6.938], [7.499, 3.185, 6.445], [1.482, 7.104, 12.725], [2.557, 14.055, 12.466], [5.439, 12.236, 0.164], [9.559, 6.465, 6.458], [3.769, 6.349, 9.742], [8.313, 14.084, 13.171], [1.025, 2.186, 14.643], [4.842, 1.285, 14.359], [14.254, 4.334, 11.993], [11.662, 11.321, 13.583], [6.059, 9.202, 9.089], [4.494, 9.468, 12.407], [6.267, 6.386, 6.497], [8.73, 2.761, 10.384], [10.873, 4.508, 13.338], [8.93, 11.608, 1.504], [11.573, 5.349, 9.671], [2.83, 6.958, 3.016], [14.147, 8.907, 0.766], [2.325, 13.937, 1.719], [9.754, 4.15, 3.339], [2.281, 0.024, 8.357], [14.603, 5.183, 1.133], [7.881, 10.105, 12.806], [12.051, 11.306, 3.169], [2.441, 7.196, 6.492], [0.0, 7.772, 9.203]], "Te": [[12.269, 12.457, 9.273], [3.163, 12.949, 5.181], [6.868, 5.096, 13.526], [8.051, 10.33, 5.877], [3.147, 10.427, 8.874], [4.302, 9.462, 5.053], [7.966, 6.449, 11.398], [0.07, 9.008, 4.791], [2.99, 3.075, 11.096], [6.165, 11.191, 3.919], [10.858, 14.683, 8.519], [6.05, 0.39, 10.397], [7.459, 4.411, 8.763], [8.231, 0.414, 2.447], [9.642, 9.132, 8.392], [0.537, 11.106, 8.12], [11.954, 9.552, 6.816], [13.773, 14.056, 5.704], [11.891, 1.342, 11.169], [2.974, 2.949, 2.848], [11.561, 1.918, 1.0], [10.698, 0.794, 3.588], [4.222, 0.296, 6.653], [8.457, 6.273, 2.784], [5.408, 12.529, 10.813], [6.823, 11.877, 8.091], [10.387, 10.886, 10.441], [1.846, 3.421, 5.33], [6.188, 4.682, 2.557], [7.277, 14.317, 6.692], [9.918, 13.594, 6.011], [14.44, 0.203, 11.411], [14.643, 2.752, 8.211], [13.657, 3.143, 3.916], [14.506, 13.81, 1.326], [8.95, 3.305, 14.495]]}}, "structure_relaxed_by_dft": {"cubic_cell_side_angstrom": 14.878, "positions_angstrom": {"Ge": [[6.928, 12.272, 13.19], [13.079, 3.504, 10.18], [4.104, 5.868, 7.482], [9.587, 4.231, 5.596], [1.43, 13.337, 6.717], [14.325, 5.952, 3.475], [13.334, 9.304, 3.084], [14.249, 12.624, 3.474], [9.392, 13.711, 0.621], [9.705, 10.363, 14.518], [1.992, 5.237, 1.519], [0.781, 2.418, 12.403], [11.685, 7.27, 5.78], [4.258, 1.105, 12.292], [4.767, 10.059, 14.837], [4.636, 6.632, 1.591], [14.765, 8.44, 11.55], [2.295, 8.061, 8.784], [6.045, 8.827, 6.96], [2.636, 0.523, 14.778], [13.165, 3.771, 6.387], [2.24, 9.461, 13.215], [9.876, 4.567, 11.181], [12.451, 9.036, 14.277]], "Se": [[3.576, 5.51, 14.627], [12.618, 7.773, 12.274], [6.127, 8.399, 1.018], [2.496, 10.1, 0.594], [11.051, 2.893, 6.893], [11.674, 14.326, 0.123], [0.508, 10.678, 12.127], [10.37, 8.166, 0.181], [11.871, 7.321, 3.341], [1.2, 11.114, 3.953], [13.522, 6.113, 6.732], [3.946, 3.594, 6.881], [7.562, 3.239, 6.28], [1.522, 7.246, 12.76], [2.632, 14.228, 12.663], [5.559, 12.276, 0.256], [9.626, 6.446, 6.52], [3.652, 6.379, 9.776], [8.469, 14.058, 13.325], [0.967, 2.225, 14.773], [4.837, 1.415, 14.616], [14.321, 4.341, 12.041], [11.772, 11.29, 13.752], [5.923, 9.31, 9.256], [4.521, 9.587, 12.501], [6.287, 6.46, 6.703], [8.85, 2.633, 10.255], [10.814, 4.478, 13.356], [9.033, 11.554, 1.553], [11.612, 5.347, 9.738], [2.641, 7.118, 2.852], [14.277, 8.85, 0.902], [2.365, 13.996, 1.762], [9.748, 4.275, 3.202], [2.301, 14.802, 8.42], [14.575, 5.168, 1.085], [7.958, 10.125, 12.916], [12.2, 11.435, 3.067], [2.424, 7.267, 6.504], [14.828, 7.876, 9.257]], "Te": [[12.311, 12.42, 9.152], [3.636, 12.91, 5.4], [6.754, 4.685, 13.355], [8.032, 10.388, 6.085], [3.272, 10.477, 8.863], [4.354, 9.347, 5.016], [7.879, 6.259, 11.384], [14.709, 9.52, 5.425], [3.001, 3.093, 11.241], [6.336, 10.968, 3.875], [11.036, 14.745, 8.431], [6.164, 0.379, 10.699], [7.529, 4.358, 8.688], [8.378, 0.319, 2.494], [9.582, 9.069, 8.564], [0.607, 11.218, 8.001], [11.843, 9.638, 6.841], [14.227, 14.356, 5.426], [11.993, 1.324, 11.198], [2.962, 3.132, 2.818], [11.61, 1.853, 0.993], [10.828, 0.826, 3.639], [4.308, 0.351, 6.815], [8.366, 6.375, 2.816], [5.426, 12.637, 11.039], [6.892, 12.084, 8.215], [10.432, 10.927, 10.464], [1.853, 3.598, 5.31], [5.991, 4.9, 2.969], [7.354, 14.493, 6.852], [9.956, 13.765, 5.961], [14.556, 0.232, 11.447], [14.699, 2.769, 8.227], [13.744, 3.364, 3.909], [14.762, 13.566, 1.127], [9.016, 3.207, 14.613]]}}, "run_times": ["melt and quench on a learned NEP in LAMMPS, and an anneal on PET-MAD-S 1.6, 6 runs (100 atoms): 636 to 669 s each on 4 vCPUs (Intel Xeon).", "r²SCAN+rVV10 relaxation in VASP, 6 runs (100 atoms): 751 to 2,996 s each on 16 vCPUs (AMD EPYC).", "r²SCAN response to a field in VASP, with no result: 7,759 s on 16 vCPUs (AMD EPYC).", "r²SCAN+rVV10 elastic constants in VASP, 6 runs (100 atoms): 822 to 1,552 s each on 16 vCPUs (AMD EPYC, Intel Xeon).", "HSE06 levels in VASP, 4 runs (100 atoms): 245 to 298 s each on 16 vCPUs (AMD EPYC).", "r²SCAN optical spectrum in VASP, 4 runs (100 atoms): 511 to 913 s each on 16 vCPUs (AMD EPYC, Intel Xeon).", "r²SCAN response to a field in VASP, 3 runs (100 atoms): 1,393 to 4,172 s each on 16 vCPUs (AMD EPYC, Intel Xeon).", "r²SCAN+rVV10 force constants in VASP, 3 runs (100 atoms): 620 to 1,204 s each on 16 vCPUs (AMD EPYC, Intel Xeon)."]}